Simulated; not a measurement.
{"formula": "CaSb2O(PO4)2", "space_group": "Pnma", "property": "Mössbauer parameters", "of": {"nucleus": "121Sb"}, "method": {"name": "r²SCAN", "program": "dft", "known_error": "In our tests its isomer shifts missed 16 measured ones by 0.5 mm/s on average, and its quadrupole couplings missed 83 measured ones of various elements, three of them Sb's, by 10% in the median."}, "notes": ["The parameters are for atoms at rest. Velocities are for the γ ray of 37.13 keV. The coupling is eQVzz, for the ground level's tabulated quadrupole moment Q of −543 mb (Stone, IAEA, INDC(NDS)-0833, 2021). A site's number counts its element's sites in the structure's order.", "The isomer shift is against InSb, from the density at the nucleus by a straight line that is fitted to the measured shifts of 16 sites. In our tests that line put InSb itself at +0.47 mm/s, and not at zero. How well it ranks similar crystals hasn't been tested.", "Spin–orbit coupling is left out, which can move the gradients at and beside Sb. In our tests it moved some heavy elements' by next to nothing, and Bi's in Bi₂Se₃ by over half.", "The remaining notes are on the crystal's structure and ground state.", "The gap in r²SCAN is typically 20 to 30% too narrow, by our tests."], "values": {"sites": {"Sb1": {"isomer_shift_mm_per_s": -12.21, "quadrupole_coupling_mm_per_s": 5.39, "Vzz_1e21_V_per_m2": -12.3, "asymmetry": 0.8, "Vzz_axis": "towards a neighbouring O"}, "Sb2": {"isomer_shift_mm_per_s": -8.39, "quadrupole_coupling_mm_per_s": 13.84, "Vzz_1e21_V_per_m2": -31.6, "asymmetry": 0.17, "Vzz_axis": "along c"}}, "mean_isomer_shift_mm_per_s": -10.3}, "structure": {"cell": {"a": 15.725, "b": 6.927, "c": 6.984}, "sites": [["Ca", "4c", 0.2196, 0.25, 0.0825], ["Sb", "4a", 0, 0, 0], ["Sb", "4c", 0.1156, 0.25, 0.6], ["P", "4c", 0.3073, 0.25, 0.5822], ["P", "4c", 0.4188, 0.25, 0.099], ["O", "4c", 0.0785, 0.25, 0.8785], ["O", "4c", 0.2401, 0.25, 0.7482], ["O", "4c", 0.2548, 0.25, 0.3997], ["O", "4c", 0.4704, 0.25, 0.9153], ["O", "4c", 0.4825, 0.25, 0.2752], ["O", "8d", 0.1387, 0.5639, 0.099], ["O", "8d", 0.1397, 0.5731, 0.6152]], "relaxed_in": "r²SCAN", "starting_structure": "a calculated one from the Materials Project"}, "ground_state": {"method": "r²SCAN", "program": "dft", "energy_above_hull_meV_per_atom": 105, "magnetic_order": "none"}, "notes_on_the_results": {"notes": ["By Löwdin's projections, Sb1's valence shell holds 1.93 s and 1.53 p electrons, of which the p orbital along the axis of Vzz holds 0.55 electrons, and the two across it 0.49 each on average; Sb2's valence shell holds 1.81 s and 1.68 p electrons, of which the p orbital along the axis of Vzz holds 0.68 electrons, and the two across it 0.50 each on average. These counts move charge from anions to cations, so they compare only between sites with like neighbours, and to about 0.03 electron. In our tests an imbalance of under 0.2 electron followed the gradient poorly. In a few test crystals an s electron was worth about −19 mm/s of shift, and a p electron +1."]}, "run_times": {"this_property": ["r²SCAN single point with electric field gradients (56 atoms, 60 k-points): 46 s on 16 vCPUs (Intel Xeon).", "r²SCAN single point (56 atoms, 60 k-points): 57 s on 16 vCPUs (Intel Xeon).", "Together these used 27 vCPU-minutes."]}}